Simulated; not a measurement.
{"formula": "SrLa3MgAlO8", "space_group": "Amm2", "property": "Seebeck coefficient against doping and temperature", "of": {"carriers": "electrons"}, "method": {"name": "Boltzmann equation at a constant relaxation time, on HSE06's bands with spin–orbit coupling, as our own script fitted them to its levels and r²SCAN's", "program": "The DFT code and BoltzTraP2 26.3.1", "known_error": "In our only tests with gaps over 1 eV in r²SCAN, on three oxides and TiCoSb, whose gaps reach 2.2 eV, it fell short of all 14 measured coefficients, typically by a third."}, "notes": ["BoltzTraP2 interpolated the bands from 256 k-points that symmetry leaves distinct, and misses further points near the edges by about 2 meV.", "Each mass is that of one parabolic band with as many electrons and the same conductivity or Seebeck coefficient.", "The values without an axis are for grains of all orientations side by side.", "While one sign of carrier conducts, the coefficient depends on how the relaxation time changes with energy, and not on its length. The second set of values has scattering in proportion to the density of states, which in doped crystals missed measurements by more, nearly always falling short, and sometimes had the wrong sign.", "The highest power factor is sought among the dopings of 10¹⁷ to 10²¹ per cm³ that give the coefficient the carriers' own sign, and leave the Fermi level within 0.5 eV of the gap.", "Doping only moves the Fermi level in the static crystal's bands, which is crude at 10²¹ per cm³. Phonon drag and polarons are left out, and whether the crystal can be so doped or so heated isn't calculated.", "The remaining notes are on the crystal's structure and ground state.", "The gap in r²SCAN is typically 20 to 30% too narrow, by our tests."], "caution": "Some of these results are doubtful; see the notes after them.", "values": {"net_doping_per_cm3": [1e+18, 1e+19, 1e+20, 1e+21], "seebeck_coefficient_microvolt_per_K": {"300 K": [-410, -219, -74, null], "600 K": [-502, -306, -130, null], "900 K": [-555, -358, -173, null]}, "seebeck_coefficient_with_scattering_by_density_of_states_microvolt_per_K": {"300 K": [-361, -175, -50, null], "600 K": [-453, -259, -94, null], "900 K": [-506, -309, -130, null]}, "seebeck_coefficient_by_axis_microvolt_per_K": {"a": {"300 K": [-411, -220, -74, null], "600 K": [-503, -307, -131, null], "900 K": [-556, -359, -174, null]}, "b": {"300 K": [-410, -220, -74, null], "600 K": [-503, -307, -131, null], "900 K": [-556, -359, -174, null]}, "c": {"300 K": [-410, -218, -73, null], "600 K": [-500, -304, -129, null], "900 K": [-552, -355, -169, null]}}, "conductivity_over_relaxation_time_1e18_per_ohm_m_s": {"300 K": [0.053, 0.53, 5.2, null], "600 K": [0.052, 0.52, 5.1, null], "900 K": [0.051, 0.51, 5.0, null]}, "conductivity_over_relaxation_time_by_axis_1e18_per_ohm_m_s": {"a": {"300 K": [0.06, 0.6, 5.8, null], "600 K": [0.059, 0.59, 5.8, null], "900 K": [0.058, 0.58, 5.7, null]}, "b": {"300 K": [0.06, 0.6, 5.8, null], "600 K": [0.059, 0.59, 5.8, null], "900 K": [0.058, 0.57, 5.6, null]}, "c": {"300 K": [0.04, 0.4, 3.8, null], "600 K": [0.039, 0.39, 3.7, null], "900 K": [0.037, 0.37, 3.6, null]}}, "fermi_level_above_the_conduction_band_bottom_eV": {"300 K": [-0.06, 0.01, 0.14, null], "600 K": [-0.17, -0.05, 0.13, null], "900 K": [-0.31, -0.12, 0.1, null]}, "conductivity_mass_in_electron_masses": {"300 K": [0.53, 0.53, 0.55, null], "600 K": [0.54, 0.54, 0.55, null], "900 K": [0.55, 0.55, 0.57, null]}, "seebeck_mass_in_electron_masses": {"300 K": [0.52, 0.53, 0.55, null], "600 K": [0.53, 0.54, 0.54, null], "900 K": [0.54, 0.54, 0.54, null]}, "highest_power_factor_over_relaxation_time_1e10_W_per_m_K2_s": {"300 K": 3.1, "600 K": 8.7, "900 K": 15}, "doping_at_that_power_factor_per_cm3": {"300 K": 4e+19, "600 K": 9e+19, "900 K": 2e+20}, "seebeck_coefficient_at_that_power_factor_microvolt_per_K": {"300 K": -126, "600 K": -136, "900 K": -138}, "gap_of_these_bands_eV": 4.16}, "structure": {"cell": {"a": 5.396, "b": 5.415, "c": 12.601}, "sites": [["Sr", "2a", 0, 0, 0], ["La", "2a", 0, 0, 0.2799], ["La", "2b", 0.5, 0, 0.5041], ["La", "2b", 0.5, 0, 0.7825], ["Mg", "2b", 0.5, 0, 0.1374], ["Al", "2a", 0, 0, 0.6434], ["O", "2a", 0, 0, 0.4734], ["O", "2a", 0, 0, 0.8037], ["O", "2b", 0.5, 0, 0.3171], ["O", "2b", 0.5, 0, 0.968], ["O", "8f", 0.2435, 0.2397, 0.6443]], "relaxed_in": "r²SCAN", "starting_structure": "a calculated one from the Materials Project"}, "ground_state": {"method": "r²SCAN", "program": "dft", "energy_above_hull_meV_per_atom": 5, "magnetic_order": "none"}, "notes_on_the_results": {"notes": ["The bands are r²SCAN's, corrected by a fit to HSE06's own levels at 38 k-points. Near the edges the fit misses a point that is left out of it by about 2 meV, on average.", "The bands have a gap of 4.16 eV, against a gap of 3.19 eV in r²SCAN with spin–orbit coupling. HSE06 places f bands only roughly, so these results would be unreliable if the narrow f bands of La lay near a band edge, which this calculation doesn't tell.", "Within 0.3 eV of their bottom, the conduction bands have minima at the zone-boundary point k = (0, 0, 1) (one valley). Here k is in the reciprocal axes of the conventional cell. Valleys with a barrier of under 15 meV between them count as one.", "A null Seebeck coefficient at one doping is where the Fermi level would lie over 0.5 eV beyond the gap, which wasn't calculated."]}, "run_times": {"this_property": ["r²SCAN+SOC single point with band energies, 7 runs (14 atoms, 75 k-points): from 8 s (bands at 8 k-points) to 80 s (bands at 85 k-points) on 16 vCPUs, summing to 3.2 min.", "Gaussian-process model of a hybrid's correction to the bands, 3 runs: 2 to 3 s each on 4 vCPUs (AMD EPYC), summing to 7 s.", "HSE06+SOC single point with band energies, 2 runs (14 atoms, 3×3×3 k-mesh, light settings): 76 s (bands at 18 k-points) and 2.9 min (bands at 12 k-points) on 16 vCPUs.", "BoltzTraP2, band interpolation and Boltzmann transport (14 atoms, 22 bands, 256 irreducible k-points): 9 s on 4 vCPUs (AMD EPYC).", "BoltzTraP2, band interpolation and search for valleys (14 atoms, 22 bands, 256 irreducible k-points): 4 s on 4 vCPUs (AMD EPYC).", "Together these used 2.0 vCPU-hours."]}}